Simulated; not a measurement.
{"formula": "Li3Gd(BO3)2", "space_group": "P2_1/c", "property": "lattice thermal conductivity", "of": {"temperature_K": 600}, "method": {"name": "the phonons' Boltzmann equation with three-phonon, four-phonon and isotope scattering but none by spins, and wave-like tunnelling between branches, on forces from r²SCAN", "program": "The DFT code, phono3py 4.13 and FourPhonon 1.3, with our own scripts for the force constants", "known_error": "In our test of r²SCAN near 300 K on 7 crystals with such strongly damped phonons, it was typically a factor of 1.4 from the measured value, and mostly too low. None of those was a metal or a magnet, or held hydrogen."}, "notes": ["The conductivity is a mean over directions, for the perfect lattice as it is at 0 K, whether or not that survives to this temperature.", "The force constants were fitted to the forces in 70 randomly displaced supercells, with Born charges found by perturbation theory with PBEsol, on the crystal as relaxed in that.", "The forces are those of the antiferromagnetic state that was calculated, at 0 K. Heat that the spins carry is left out, and so is their scattering of phonons. That scattering would lower the lattice's part, above all where the spins are disordered. In our test at 300 K, MnF₂, MnO and MnTe, and NiO and Fe₂O₃ with a U, came out at 0.7 to 1.4 times their measured conductivities, but Cr₂O₃ at 3.4 times.", "The strongest bonds set the cubic forces' share, which says little of a loosely held atom.", "The carriers' medians are weighted by the heat that each mode carries, and that of the free path needn't be the product of the other two. These medians follow whichever modes still carry the heat, so more scattering can raise them.", "Branches are counted from the lowest at each wavevector.", "The phonons' mesh has 105 wavevectors, and a listed mode's share of the heat is that of all its equivalent wavevectors together. The modes nearest Γ also stand for the longer waves that the mesh misses, so their shares, and those of the lowest frequencies, depend on the mesh.", "Tunnelling between branches is in the conductivity, and is left out of the shares of the heat and of the medians.", "The heat capacity and the diffusivity too are the vibrations' alone.", "Wavevectors q are in the reciprocal axes of the conventional cell.", "The remaining notes are on the crystal's structure and ground state.", "The gap in r²SCAN is typically 20 to 30% too narrow, by our tests.", "r²SCAN can choose the wrong magnetic order, or give one to a crystal that really has none."], "caution": "Some of these results are doubtful; see the notes after them.", "values": {"conductivity_W_per_m_K": 1.9, "conductivity_by_axis_W_per_m_K": {"a": 2.2, "b": 1.8, "c": 1.8}, "principal_conductivities_W_per_m_K": [1.7, 1.8, 2.2], "isotopically_pure_conductivity_W_per_m_K": 1.9, "conductivity_in_100_nm_grains_W_per_m_K": 1.7, "conductivity_by_axis_within_one_100_nm_grain_W_per_m_K": {"a": 1.9, "b": 1.5, "c": 1.6}, "frequency_below_which_heat_is_carried_in_100_nm_grains_cm-1": {"50%": 56, "90%": 178}, "percent_of_heat_by_the_lowest_three_branches_in_100_nm_grains": 74, "lattice_thermal_diffusivity_mm2_per_s": 0.55, "isochoric_heat_capacity_MJ_per_m3_K": 3.4, "heat_carriers": {"median_free_path_nm": 14, "median_speed_km_per_s": 3.0, "median_lifetime_ps": 4.6, "percent_of_heat_capacity_that_carries_half_the_heat": 0.39}, "frequency_below_which_heat_is_carried_cm-1": {"50%": 50, "90%": 139}, "percent_of_heat_by_frequency_cm-1": {"0 to 50": 49, "50 to 100": 36, "100 to 150": 5, "150 to 200": 3, "200 to 250": 2, "250 to 300": 1, "over 300": 4}, "percent_of_heat_by_branch": {"1": 35, "2": 27, "3": 17, "4": 2, "5": 2, "6": 1, "7 to 144": 15}, "modes_that_carry_the_most_heat": [{"branch": 3, "at": "q = (0, 1/7, 0)", "equivalent_wavevectors": 2, "frequency_cm-1": 39, "speed_km_per_s": 5.0, "lifetime_ps": 11, "percent_of_heat": 5.3}, {"branch": 1, "at": "q = (1/5, 1/7, 0)", "equivalent_wavevectors": 4, "frequency_cm-1": 31, "speed_km_per_s": 2.7, "lifetime_ps": 19, "percent_of_heat": 5.3}, {"branch": 1, "at": "q = (0, 1/7, 0)", "equivalent_wavevectors": 2, "frequency_cm-1": 24, "speed_km_per_s": 3.2, "lifetime_ps": 23, "percent_of_heat": 4.4}, {"branch": 3, "at": "q = (1/5, 0, 0)", "equivalent_wavevectors": 2, "frequency_cm-1": 52, "speed_km_per_s": 5.6, "lifetime_ps": 5.1, "percent_of_heat": 3.6}, {"branch": 2, "at": "q = (1/5, 1/7, 0)", "equivalent_wavevectors": 4, "frequency_cm-1": 39, "speed_km_per_s": 3.4, "lifetime_ps": 8.2, "percent_of_heat": 3.5}, {"branch": 2, "at": "q = (1/5, 0, 0)", "equivalent_wavevectors": 2, "frequency_cm-1": 31, "speed_km_per_s": 3.5, "lifetime_ps": 12, "percent_of_heat": 3.5}, {"branch": 1, "at": "q = (1/5, 0, 0)", "equivalent_wavevectors": 2, "frequency_cm-1": 29, "speed_km_per_s": 3.3, "lifetime_ps": 11, "percent_of_heat": 2.8}, {"branch": 2, "at": "q = (0, 1/7, 0)", "equivalent_wavevectors": 2, "frequency_cm-1": 25, "speed_km_per_s": 3.4, "lifetime_ps": 14, "percent_of_heat": 2.8}], "heat_capacity_weighted_anharmonic_linewidth_percent_of_frequency": 5.4, "cubic_forces_at_classical_thermal_displacements_percent_of_harmonic": 20, "four_phonon_percent_of_heat_carrying_phonons_scattering": 10, "tunnelling_percent_of_conductivity": 36}, "structure": {"cell": {"a": 8.732, "b": 6.393, "c": 10.071, "beta": 117.01}, "sites": [["Li", "4e", 0.1054, 0.2437, 0.478], ["Li", "4e", 0.2041, 0.5613, 0.1662], ["Li", "4e", 0.3366, 0.7209, 0.5419], ["Gd", "4e", 0.3175, 0.0265, 0.2995], ["B", "4e", 0.0409, 0.6632, 0.8235], ["B", "4e", 0.4482, 0.1702, 0.1066], ["O", "4e", 0.0888, 0.7108, 0.7132], ["O", "4e", 0.1176, 0.2097, 0.6871], ["O", "4e", 0.1643, 0.5598, 0.9484], ["O", "4e", 0.2968, 0.0636, 0.0595], ["O", "4e", 0.4401, 0.6788, 0.2424], ["O", "4e", 0.4905, 0.2163, 0.5125]], "relaxed_in": "r²SCAN", "starting_structure": "a measured one from the Crystallography Open Database"}, "ground_state": {"method": "r²SCAN", "program": "dft", "energy_above_hull_meV_per_atom": 0, "magnetic_order": "antiferromagnetic", "kind_of_order_is_decided_in_this_method": false}, "notes_on_the_results": {"notes": ["The direction of the lowest principal value lies 4° from the normal to a and b.", "The conductivity would be 8% higher without four-phonon scattering, and unchanged in the relaxation-time approximation.", "Our own correction for the longest sound waves, which phono3py's mesh samples poorly, gives 13% of the conductivity.", "The grains' walls are taken to scatter every phonon. The conductivity in grains includes 0.69 W/(m K) of tunnelling, which was calculated again with the walls' scattering added to the modes' widths. The values by axis within one grain include tunnelling.", "Tunnelling isn't calculated again for the mean values without four-phonon scattering and with one isotope of each element, but is held at 0.69 W/(m K).", "By the fitted force constants, the lowest optical mode at Γ is 74 cm⁻¹, moving the atoms mostly along b, with 69% of its kinetic energy on Gd and 23% on O; and the lowest mode of the waves that double the cell, at q = (0, 0, 1/2), is 58 cm⁻¹, moving the atoms mostly along b, with 61% of its kinetic energy on Gd and 28% on O. A mode can be low because its atoms are heavy, so these shares needn't show which atom is held most loosely.", "At 600 K its phonons are strongly damped. Heat then also shifts their frequencies, which is left out, and can change the value by a third or more.", "A separate calculation of its harmonic spectrum, by frozen waves, found no imaginary mode at its own wavevectors.", "The remaining notes are on the crystal's structure and ground state.", "The magnetic order is undecided, since the lowest states are too close to rank with confidence."]}, "run_times": {"this_property": ["Drawing of randomly displaced supercells: 10 s on 4 vCPUs (AMD EPYC).", "r²SCAN single point, 74 runs (spin-polarised): from 23 s (144 atoms, 2 k-points) to 2.2 min (240 atoms, 4 k-points) on 16 vCPUs, summing to 74 min.", "PBEsol single point, 2 runs (48 atoms, spin-polarised): 28 s (24 k-points) and 44 s (84 k-points) on 16 vCPUs.", "PBEsol relaxation (48 atoms, 24 k-points, spin-polarised, 5 steps): 27 s on 16 vCPUs (AMD EPYC).", "PBEsol single point with band energies, 3 runs (48 atoms, 84 k-points, spin-polarised): from 64 s (bands at 20 k-points) to 96 s (bands at 48 k-points) on 16 vCPUs (AMD EPYC), summing to 4.2 min.", "PBEsol DFPT permittivity and Born charges with their ground state (48 atoms, 24 k-points, further k-points of its own for the field's response, spin-polarised): 97 s on 16 vCPUs (AMD EPYC).", "phono3py and FourPhonon, phonon Boltzmann transport with three-phonon scattering and randomly sampled four-phonon processes, after a fit of force constants to given forces (48 atoms, 105 three-phonon q-points): 19 min on 16 vCPUs (AMD EPYC).", "Together these used 27 vCPU-hours."]}}